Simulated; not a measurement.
{"formula": "RbLiUCl6", "space_group": "P-31c", "property": "band gap", "method": {"name": "HSE06, without phonons or spin–orbit coupling", "program": "dft", "known_error": "We have no test on such magnets, and in our tests on four magnetic dioxides of actinides HSE06 missed the measured gap by 0.3 eV on average."}, "notes": ["Spin–orbit coupling, which is left out, splits a partly filled f shell, and may change this gap markedly.", "Coordinates of k are in the reciprocal axes of the conventional cell.", "The remaining notes are on the crystal's structure and ground state.", "The ground state's moments on uranium are the spins alone, without the orbital moments that spin–orbit coupling brings. The real moments on uranium, and their order, may be quite different, or they may vanish.", "r²SCAN+U can choose the wrong magnetic order, or give one to a crystal that really has none."], "caution": "The crystal's structure or ground state is in some doubt; see the notes after the results.", "structure": {"cell": {"a": 6.761, "c": 14.709}, "sites": [["Rb", "2b", 0, 0, 0], ["Li", "2c", "1/3", "2/3", 0.25], ["U", "2d", "2/3", "1/3", 0.25], ["Cl", "12i", -0.0036, 0.3671, 0.6471]], "relaxed_in": "r²SCAN+U (U = 1 eV on uranium)", "starting_structure": "a calculated one from the Alexandria database"}, "values": {"band_gap_eV": 3.31, "gap_type": "direct", "valence_top_at": "M", "conduction_bottom_at": "M", "least_direct_gap_eV": 3.31, "band_gap_with_spin_orbit_eV": null, "sizes_of_the_largest_moments_within_atomic_spheres_μB": {"U": 1.88}}, "ground_state": {"method": "r²SCAN+U", "program": "dft", "energy_above_hull_meV_per_atom": 4, "band_gap_eV": 1.91, "band_gap_with_spin_orbit_eV": 1.55, "magnetic_order": "ferromagnetic", "kind_of_order_is_decided_in_this_method": false}, "notes_on_the_results": {"notes": ["Both edges belong to the majority spin.", "The valence bands are as high at a point near k = (0.62, −0.25, 0.04), to within 0.01 eV.", "HSE06 with spin–orbit coupling isn't set up here for magnets. The change that the coupling makes in r²SCAN+U would leave a gap of 2.95 eV, but what it does to this partly filled shell there needn't hold in HSE06.", "The remaining notes are on the crystal's structure and ground state.", "The magnetic order is undecided, since the lowest states are too close to rank with confidence."]}, "run_times": {"this_property": ["HSE06 single point with band energies (18 atoms, 18 k-points, bands at 4 k-points, spin-polarised): 2.7 min on 16 vCPUs (AMD EPYC).", "HSE06 single point with band energies (18 atoms, 18 k-points, bands at 4 k-points, spin-polarised): 4.7 min on 32 vCPUs (Intel Xeon).", "PBEsol+U single point, 2 runs (18 atoms, 9 k-points, spin-polarised): 24 to 25 s each on 4 vCPUs (Intel Xeon).", "PBEsol+U search for the lowest filling of the orbitals (18 atoms, 9 k-points, spin-polarised, light settings): 86 s on 4 vCPUs (Intel Xeon).", "Together these used 3.4 vCPU-hours."]}}